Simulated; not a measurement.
{"formula": "HfPdGa", "space_group": "P-62c", "property": "surface energy and work function", "of": {"face": "(1 0 -1 0)", "terminations": ["2 Ga, with 2 Pd at 0.40 Å beneath it as cut", "Hf, with Pd2Ga2 at 0.13 Å beneath it as cut"]}, "method": {"name": "r²SCAN on a slab", "program": "dft", "known_error": "In our r²SCAN tests, work functions were 0.2 eV too low on average and up to 0.7 (37 faces of 16 crystals), and five elements' mean surface energies within 21% of measurement; compounds' are untested."}, "notes": ["The surface stress is rough: in our test on one face of a metal, it went from 0.8 to 1.9 N/m with the mesh and the thickness.", "The cut breaks 16.2 Hf–Ga (2.98 to 3.13 Å), 12.1 Hf–Pd (2.77 to 2.85 Å), 12.1 Pd–Ga (2.59 to 2.66 Å) and 4.0 Hf–Hf (3.57 Å) bonds per nm², for the two new faces together.", "The slab's two sides differ, so its energy and stress are their means, and any pair of numbers is in the order of the terminations.", "The slab is bare and stoichiometric. A learned potential (PET-OMat) chose its cut and starting positions, from which r²SCAN relaxed it, with its middle held. A reconstruction may have been missed, and no other thickness was tried.", "The values leave out spin–orbit coupling."], "structure": {"cell": {"a": 7.152, "c": 6.922}, "sites": [["Hf", "6h", 0.0216, 0.409, 0.25], ["Pd", "2b", 0, 0, 0.25], ["Pd", "4f", "1/3", "2/3", 0.5318], ["Ga", "6g", 0.7314, 0, 0]], "relaxed_in": "r²SCAN", "starting_structure": "a measured one from the Crystallography Open Database", "slab": {"atoms": 36, "thickness_A": 12.4, "surface_cell": {"a": 6.92, "b": 7.15, "gamma": 90.0}}}, "values": {"mean_surface_energy_J_per_m2": 1.88, "work_function_eV": [4.69, 4.29], "mean_tensile_surface_stress_averaged_over_directions_N_per_m": 2.2, "outer_atoms_move_out_from_slab_middle_A": [{"Ga": 0.02}, {"Hf": -0.17}]}, "ground_state": {"method": "r²SCAN", "program": "dft", "energy_above_hull_meV_per_atom": 5, "magnetic_order": "none"}, "notes_on_the_results": {"notes": ["Another cut of this face gives 1.97 J/m², as the mean of its two sides.", "The remaining notes are on the crystal's structure and ground state.", "The crystal lies 5 meV per atom above another structure of this formula, one built by analogy with a form of HfPdGe, in space group P2_1/m."]}, "run_times": {"this_property": ["The learned potential PET-OMat, first guess at the structure, which DFT may not use (18 atoms): 11 s on 4 vCPUs (AMD EPYC).", "The learned potential PET-OMat, screening and relaxations of candidate slabs, 3 runs (at most 112 atoms): from 78 s (1 face) to 3.5 min (12 faces) on 16 vCPUs (AMD EPYC), summing to 7.3 min.", "r²SCAN relaxation in a fixed cell, 6 runs (cell with vacuum): from 1.9 min (36 atoms, 36 k-points, 6 steps) to 7.1 min (72 atoms, 18 k-points, 6 steps) on 16 vCPUs (AMD EPYC), summing to 29 min.", "r²SCAN single point, 11 runs: from 30 s (18 atoms, 640 k-points) to 8.1 min (90 atoms, 30 k-points, cell with vacuum) on 16 vCPUs (AMD EPYC), summing to 38 min.", "Together these used 20 vCPU-hours.", "These runs were for 6 cuts of its faces together."]}}